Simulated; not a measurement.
{"formula": "GdZn12", "space_group": "I4/mmm", "property": "altermagnetism and spin splitting", "method": {"name": "r²SCAN", "program": "dft", "known_error": "Its classing of a given order agreed with a second analysis for all 137 antiferromagnets in our tests, so it is as sure as the calculated order and structure."}, "notes": ["The remaining notes are on the crystal's structure and ground state.", "r²SCAN can choose the wrong magnetic order in a metal."], "structure": {"cell": {"a": 8.777, "c": 5.121}, "sites": [["Gd", "2a", 0, 0, 0], ["Zn", "8f", 0.25, 0.25, 0.25], ["Zn", "8i", 0.355, 0, 0], ["Zn", "8j", 0.2809, 0.5, 0]], "relaxed_in": "r²SCAN", "starting_structure": "a calculated one from the Open Quantum Materials Database"}, "values": {"is_altermagnet": false, "largest_spin_moment_within_a_sphere_μB": 7.14}, "ground_state": {"method": "r²SCAN", "program": "dft", "energy_above_hull_meV_per_atom": 6, "magnetic_order": "antiferromagnetic"}, "notes_on_the_results": {"notes": ["In the calculated order, spins are parallel out to 5.12 Å, and opposed in all of the Gd–Gd pairs at 6.71 Å and in none at 8.78 Å. The real crystal's pattern can be another.", "It isn't an altermagnet, since a translation takes one spin's atoms to the other's, which makes the two spins' bands the same at every k-point. None of the orders that were searched is one."]}}